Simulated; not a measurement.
{"formula": "CuMn2F9", "space_group": "C2/m", "property": "magnetic ground state among collinear orders", "method": {"name": "r²SCAN+U (U = 3 eV on Cu and 1.7 eV on Mn)", "program": "dft", "known_error": "On oxides and halides with a U in our tests, it told rightly whether a magnet has a net moment or is an antiferromagnet in 158 of 184, missed measured ordered moments by 0.3 μB on average, and gave an order to 10 of 11 that really have none. Its competing phases and elements may have used one too. Put on one zero, their energies agreed within 0.13 meV per atom in nine of ten, but about one magnetic run in fifty ended in another state."}, "notes": ["The moments are spins alone, and a site's is that within a sphere whose radius is about 0.4 of its atom's shortest bond.", "With a U, an order of the d orbitals can distort a crystal far more than it really does."], "caution": "Some of these results are doubtful; see the notes after them.", "values": {"magnetic_order": "ferrimagnetic", "kind_of_order_is_decided_in_this_method": false, "net_moment_μB_per_formula_unit": 6.0, "magnetisation_T": 0.42, "site_moments_μB": {"Cu": -0.83, "Mn": 2.92}, "list_of_orders": [{"order": "parallel spins on Mn with Cu opposed", "energy_meV_per_magnetic_atom": 0}, {"order": "spins opposed in half of the Mn–Mn pairs at 3.79 Å, none at 3.85 Å and half at 5.33 Å", "energy_meV_per_magnetic_atom": 3.9}, {"order": "spins opposed in all of the Mn–Mn pairs at 3.79 Å, none at 3.85 Å and all at 5.33 Å", "energy_meV_per_magnetic_atom": 6.8}, {"order": "spins opposed in all of the Mn–Mn pairs at 3.79 Å, none at 3.85 Å and none at 5.33 Å", "energy_meV_per_magnetic_atom": 16.9}, {"order": "spins opposed in all of the Mn–Mn pairs at 3.79 Å, all at 3.85 Å and none at 5.33 Å", "energy_meV_per_magnetic_atom": 119}]}, "structure": {"cell": {"a": 9.316, "b": 5.37, "c": 6.61, "beta": 91}, "sites": [["Cu", "2a", 0, 0, 0], ["Mn", "4i", 0.3288, 0, 0.3323], ["F", "2d", 0, 0.5, 0.5], ["F", "4f", 0.25, 0.25, 0.5], ["F", "4i", 0.1515, 0, 0.1876], ["F", "8j", 0.0995, 0.2619, 0.8267]], "relaxed_in": "r²SCAN+U (U = 3 eV on Cu and 1.7 eV on Mn)", "starting_structure": "a calculated one, made by putting other elements into a structure from the Materials Project or the Crystallography Open Database and relaxing it with the learned potential PET-OMat"}, "ground_state": {"method": "r²SCAN+U", "program": "dft", "energy_above_hull_meV_per_atom": 54}, "notes_on_the_results": {"notes": ["By their coarse meshes of k-points, the list's energies can be several meV off.", "The crystal's relaxation began in space group P-3m1 with 12 atoms in the primitive cell, and didn't keep that symmetry.", "The magnetic order is undecided, since the lowest states are too close to rank with confidence. One of them has opposed spins and no net moment, and the values are for another. Spins are opposed in all of the Cu–Mn pairs at 3.74 Å and in none of the Mn–Mn pairs at 3.79 Å. The pairs that F bridges at over 140° are Cu–F–Mn at 3.74 Å (169°) and 3.83 Å (175°), all opposed; and Mn–F–Mn at 3.79 Å (180°) and 3.85 Å (180°), all parallel.", "This is the lowest state found from 16 collinear starts. The list's distances and energies, per Cu or Mn atom, are from rougher runs with fewer k-points, on the structure relaxed from parallel spins. With the two compared states relaxed and with the full k-points, the best other state whose large spins aren't parallel (spins opposed in all of the pairs at 3.79 Å, all at 3.85 Å and all at 5.33 Å) lies 1.8 meV per Cu or Mn atom higher. The list leaves out further states, from +20 up.", "The electrons with a U may settle in several states, and this is the lowest that a search found in this cell. The orbitals with a U have less symmetry than the starting structure, and the atoms were free to follow. A run that starts from free atoms' orbitals, with high parallel spins, ends instead in another metallic state. That lies 71 meV per atom above the lowest state that a search of the orbitals finds, with both on a starting guess that a learned potential had relaxed and DFT hadn't.", "It is a half-metal, with its gap in the minority spin.", "The crystal comes out as a metal with its U, which suits insulators: a U favours moments, and an order of charges or orbitals that would open a gap can be missed."]}}